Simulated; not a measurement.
{"formula": "ZrS2", "space_group": "P-3m1", "property": "the electronic and static permittivities, Born charges and optical vibrations at Γ", "method": {"name": "the dielectric response, starting from the crystal as relaxed in r²SCAN+D3", "program": "our DFT code", "run_in": "r²SCAN+D3", "as_run": ["Our DFT code calculated the response to a field and the vibrations at Γ by perturbation theory in r²SCAN+D3, for the relaxed crystal. The k-mesh may be coarse for the vibrations. It wasn't refined further, since a small error in their forces would change the static permittivity by under 4%."], "by_quantity": ["birefringence: r²SCAN+D3, of the electrons alone, at long wavelengths; in size", "refractive index: r²SCAN+D3, of the electrons alone, at long wavelengths"], "in_general": "Perturbation theory gives the electronic permittivity and, except in most magnets, the Born charges. Where it can't take the ground state's functional, another stands in. Harmonic vibrations give the ions' part. Against measurements, r²SCAN's electronic permittivity was typically 5% off (HSE06's 2%), at worst 31% high or 66% low, and the top frequency 3%. Across 120 crystals, r²SCAN's static permittivity was typically 4% off below 20, and 21% above. Our DFT code gives the electrons' response and force constants. A repeat uses VASP. Our own scripts take slopes where runs give only forces or Berry phases, impose symmetry and sum rules, find the modes, and apply Gonze and Lee's formulas."}, "caution": "Some of these results are doubtful; see the notes after them.", "structure": {"cell": {"a": 3.671, "c": 5.844}, "sites": [["Zr", "1a", 0, 0, 0], ["S", "2d", "1/3", "2/3", 0.2466]], "relaxed_in": "r²SCAN+D3", "starting_structure": "a calculated one from the Materials Project"}, "values": {"electronic_permittivity": 8.13, "static_permittivity": 30.0, "refractive_index": 2.852, "birefringence": 0.836, "lowest_optical_vibration_at_Γ_in_cm⁻¹": 164, "highest_vibration_at_Γ_without_the_longitudinal_shift_in_cm⁻¹": 329, "highest_vibration_at_Γ_with_the_longitudinal_shift_in_cm⁻¹": 351}, "notes_on_the_results": {"notes": ["Our DFT code calculated the response to a field and the vibrations at Γ by perturbation theory in r²SCAN+D3, for the relaxed crystal. The k-mesh may be coarse for the vibrations. It wasn't refined further, since a small error in their forces would change the static permittivity by under 4%.", "Electronic permittivity ε∞, with the ions held: 9.63 in the plane of a and b and 5.14 along c, with a mean of 8.13. Well below the gap and above the vibrations, the mean gives a refractive index of 2.852, and the birefringence is 0.836, with the lower index for a field along c.", "Born charges in e, as means over directions: Zr +5.16 (principal values +1.99, +6.75 and +6.75), S −2.58 (principal values −3.37, −3.37 and −0.99).", "Static permittivity, with the ions free and the cell held: 42.1 in the plane of a and b and 5.84 along c, with a mean of 30.0. Of the 21.9 that the ions add to the mean, 21.6 comes from the vibration at 164 cm⁻¹ (kinetic energy 59% S and 41% Zr). The polar vibrations' mean frequency, weighted by what each adds and taken over inverse squares, is 165 cm⁻¹.", "Optical vibrations at Γ, without the longitudinal shift, in cm⁻¹: 164* (×2), 256 (×2), 324, 329*. Those marked * are infrared-active. The lowest one's kinetic energy is 59% S and 41% Zr, and the highest one's 59% S and 41% Zr. With the field that a long polar wave brings, the highest frequency in any direction is 351 cm⁻¹."]}, "run_times": {"this_calculation": ["Our DFT code, r²SCAN+D3 DFPT Γ-point phonons, permittivity and Born charges with their ground state (3 atoms, 288 k-points, 288-point k-mesh for the field's response in a reduced basis, 2,592-point k-mesh for the sum of the electric susceptibility): 45 s on 4 vCPUs (AMD EPYC)."]}}